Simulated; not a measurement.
{"formula": "IrSn2", "space_group": "Fm-3m", "property": "relaxed structure and ground state", "method": {"name": "r²SCAN+D4", "program": "dft", "in_general": "The crystal is relaxed with density functional theory in a plane-wave PAW code, using r²SCAN+D4, with spin. That is r²SCAN, a meta-GGA functional, with the D4 correction for dispersion forces. DFT starts from a learned potential's guess (PET-MAD or PET-OMat) where that lies near the starting structure, and from the starting structure too where the guess goes far. A few collinear magnetic orders are tried wherever a moment survives, and the relaxation keeps the starting symmetry unless such an order lowers it. All this is at 0 K, for perfectly ordered crystals, without zero-point energy, spin–orbit coupling or a Hubbard U. D4 adds an attraction between pairs of atoms, whose strength goes by their elements, their numbers of neighbours and their estimated charges, and a term for triples. For many elements the pairs' strength can change abruptly with the number of neighbours, which put steps of up to 40 meV per atom in the energies of their measured crystals as we scaled the cells. Such steps turned up with Be, Na, Mg, K, Ca, Cr, Mn, Fe, Co, Ni, Rb, Sr, Tc, Ru, Pd, In, Sn, Cs, Ba, Eu, Re, Os, Tl and Pb, though seldom with some of them. Smaller ones, of up to about 7 meV per atom, also turned up with some of the other elements, most often Mo and W.", "caveats": ["Grey tin, the reference for Sn, really lies about 0.02 eV per atom below white tin, the metal (Mehl et al., arXiv:2010.07168), and r²SCAN makes that 0.13. So a metal's formation energy can be about 0.1 eV too high for each Sn atom, as our fit to measured intermetallics also finds, with a wide scatter. That changes its energy above competing phases only as far as elemental Sn is one of those competing phases."]}, "notes": ["Grey tin, the reference for Sn, really lies about 0.02 eV per atom below white tin, the metal (Mehl et al., arXiv:2010.07168), and r²SCAN makes that 0.13. So a metal's formation energy can be about 0.1 eV too high for each Sn atom, as our fit to measured intermetallics also finds, with a wide scatter. That changes its energy above competing phases only as far as elemental Sn is one of those competing phases.", "The dispersion term of r²SCAN+D4 can change abruptly with an atom's number of neighbours. As we scaled measured crystals' cells, this put steps of up to 7 meV per atom in the energies of some with Sn. We didn't check this crystal or its elements' references for such a step. One could make its cell and energy wrong."], "values": {"volume_Å3_per_atom": 21.31, "density_g_per_cm3": 11.16, "formation_energy_eV_per_atom": -0.312, "band_gap_eV": 0.0, "magnetic_order": "none"}, "structure": {"cell": {"a": 6.347}, "sites": [["Ir", "4a", 0, 0, 0], ["Sn", "8c", 0.25, 0.25, 0.25]], "relaxed_in": "r²SCAN+D4", "starting_structure": "a measured one from the Crystallography Open Database", "before_relaxation": {"space_group": "Fm-3m", "cell": {"a": 6.338}, "sites": [["Ir", "4a", 0, 0, 0], ["Sn", "8c", 0.25, 0.25, 0.25]]}}, "measured": ["Measured at an unlisted temperature: a = 6.338 Å (Wyckoff, Crystal Structures, volume 1, 1963; COD 9009019). The relaxed volume is 0.4% larger."], "notes_on_the_results": {"notes": ["Relaxed IrSn₂: space group Fm-3m, 3 atoms in the primitive cell, 21.31 Å³ per atom, 11.16 g/cm³", "Neighbours: Ir has 8 Sn at 2.75 Å [cube]. Sn has 4 Ir at 2.75 Å and 6 Sn at 3.17 Å.", "Formation energy: −0.312 eV per atom, from fcc Ir (space group Fm-3m) and grey Sn (space group Fd-3m).", "Magnetism: no moments. No lower state came from starting with parallel spins.", "Band gap (r²SCAN+D4): none, so it is a metal. The density of states at the Fermi level, averaged over about 0.1 eV, is 0.39 per eV per atom."]}, "run_times": {"this_calculation": ["r²SCAN+D4 single point, 4 runs (3 atoms): from 4 s (5×5×5 k-mesh, spin-polarised) to 5 s (8×8×8 k-mesh, spin-polarised, light settings) on 4 vCPUs (Intel Xeon), summing to 18 s.", "r²SCAN+D4 relaxation, 2 runs (3 atoms, 5 steps): 5 s (8×8×8 k-mesh) and 26 s (15×15×15 k-mesh) on 4 vCPUs (Intel Xeon).", "r²SCAN+D4 single point with band energies (3 atoms, 9×9×9 k-mesh, bands at 132 k-points): 6 s on 4 vCPUs (Intel Xeon).", "Together these used 3.7 vCPU-minutes."]}}